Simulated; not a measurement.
{"formula": "Cs3Co2Cl8", "space_group": "R-3m", "property": "band gap", "method": {"name": "HSE06, without phonons or spin–orbit coupling", "program": "The DFT code, with its own PAW data", "known_error": "In our tests on 44 magnetic insulators of 3d metals, HSE06 missed the measured gap, mostly an edge of absorption, by 0.7 eV on average, and was usually too wide."}, "notes": ["HSE06 can hold up moments and open a false gap in a compound that is really a metal, as many with one d electron or a mixed valence are.", "The remaining notes are on the crystal's structure and ground state.", "r²SCAN+U+rVV10 can choose the wrong magnetic order, or give one to a crystal that really has none."], "caution": "The crystal's structure or ground state is in some doubt; see the notes after the results.", "structure": {"cell": {"a": 7.139, "c": 27.838}, "sites": [["Cs", "3a", 0, 0, 0], ["Cs", "6c", 0, 0, 0.2079], ["Co", "6c", 0, 0, 0.4093], ["Cl", "6c", 0, 0, 0.3297], ["Cl", "18h", 0.1681, 0.8319, 0.5626]], "relaxed_in": "r²SCAN+U+rVV10 (U = 2.3 eV on Co)", "starting_structure": "a calculated one from the Alexandria database"}, "values": {"band_gap_eV": 0.49, "gap_type": null, "least_direct_gap_eV": null, "sizes_of_the_largest_moments_within_atomic_spheres_μB": {"Co": 3.0, "Cl": 0.18}}, "ground_state": {"method": "r²SCAN+U+rVV10", "program": "dft", "energy_above_hull_meV_per_atom": 46, "band_gap_eV": 0.0, "magnetic_order": "antiferromagnetic", "kind_of_order_is_decided_in_this_method": false}, "notes_on_the_results": {"notes": ["The band edges were sought over the whole zone, but the least direct gap wasn't.", "HSE06's state is the lowest that the DFT code found in a search among other orbitals, spin states and valences, in the ground state's cell and magnetic order.", "It lies 3.5 meV per atom below the state that HSE06 reaches without a search, which has no gap.", "Atoms of Co whose moments are alike in size in r²SCAN+U+rVV10, at about 2.72 μB, have from 2.60 to 3.00 μB in it.", "Its electrons have less symmetry than the structure, which wasn't relaxed in that state.", "A distortion would probably widen the gap.", "The search can miss a lower state, and doesn't try orders of the charges or orbitals that need a larger cell.", "The gap is from a k-mesh of 12 points, and changes by under 1% on one of 48.", "The remaining notes are on the crystal's structure and ground state.", "The magnetic order is undecided, since the lowest states are too close to rank with confidence.", "In its magnetic order, a distortion strains the crystal by up to 0.6% and shifts atoms by up to 0.02 Å, which is averaged out in the structure that is given.", "The crystal comes out as a metal with its U, which suits insulators: a U favours moments, and an order of charges or orbitals that would open a gap can be missed."]}, "run_times": {"this_property": ["HSE06 single point (26 atoms, 12 k-points, spin-polarised): 24 s on 16 vCPUs (Intel Xeon).", "HSE06 search for a lower state of the electrons (26 atoms, 12 k-points, spin-polarised): 26 min on 16 vCPUs (Intel Xeon).", "HSE06 single point with a search for the band edges (26 atoms, 12 k-points, spin-polarised): 2.4 min on 16 vCPUs (Intel Xeon).", "HSE06 single point with a search for the band edges, on a denser k-mesh (26 atoms, 48 k-points, spin-polarised): 4.2 min on 16 vCPUs (Intel Xeon).", "Together these used 8.8 vCPU-hours."]}}